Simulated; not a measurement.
{"material": "amorphous SiO₂/largely crystalline HfO₂ with an oxide layer of 50% Ce and 50% Dy", "family": "dipole layers between amorphous silica and largely crystalline hafnia", "design": {"dopant": "Ce", "codopant": "Dy", "share": 50}, "added_cations_1e14_per_cm2": {"Ce": 3.63, "Dy": 3.63}, "method": "Learned potentials made this structure. NEP89 quenched the two films, and PET-MAD relaxed them, and then, with every mass set to 25 u, melted the middle of the stack at 5000 K, held it at 3200 K for 4.5 ps, cooled it to 1400 K in 9 ps and then to 100 K, and relaxed it. r²SCAN in our DFT code at 500 eV (PAW, Γ point, dipole correction) then relaxed it for up to 12 steps, towards 0.12 eV/Å. Atoms tagged 0 stayed where the potentials put them, and those tagged 2 moved as one body. The undoped stacks' and crystalline oxides' values were calculated beforehand in our DFT code, with the same PAW files. A threshold shift is the vacuum step of a blank, which is the same stack with a layer of HfO₂, less this stack's. The learned potential is poor for open 4f shells, so it melted Y in place of Dy, and only the DFT relaxation tells the two apart. There Dy is trivalent, with its 4f electrons held in the core, so their levels are left out of the gap.", "check_against_measurements": "This method missed its check: for six elements, differences between mean shifts were 0.32 V off, where 0.25 was allowed and predicting no change gives 0.44. That supports a large change's direction, and not its size. The other quantities are unchecked. No measured shift was compared for Ce. Measured with Dy alone, in other stacks: about −0.25 V from a 1 nm cap, of which an unknown share reached the interface (Van Elshocht et al., Journal of Vacuum Science and Technology B 27, 209, 2009).", "limits": "There is no silicon channel, gate metal or fixed charge, and the layer was put at the interface by hand. The potentials have no explicit long-range electrostatics. PET-MAD's energies favour large dipoles more than r²SCAN's do, so it probably exaggerates differences between layers. The slab's free faces can set its gap. The melt's height is fixed by an assumed volume for each oxide, which the added thickness mostly repeats.", "note": "This is one small glass. Its step scatters from glass to glass by 0.6 to 1.2 V, depending on the layer, so only the mean of many is a prediction. A state's shares are as our DFT code divides it among the atoms, and another division would give other shares.", "caution": "Some of these results are doubtful; see the notes after them.", "zero_of_the_shifts": "The blank only adds HfO₂ to HfO₂, which should shift nothing, yet its vacuum step lies 0.26 ± 0.05 V from that of the stack with no layer, for an unknown cause. So the zero of these shifts is unsure by about that much, and those from the blank were mostly more negative than the measured ones.", "threshold_shift_of_all_cells_V": {"mean": -0.493, "standard_error": 0.064, "cells": 121, "mean_from_the_stack_with_no_layer": -0.224}, "r2SCAN": {"vacuum_step_hafnia_less_silica_eV": -1.236, "slab_gap_eV": 0.907, "highest_filled_state_shares": {"O": 0.94, "Si": 0.02, "Hf": 0.01, "Dy": 0.02, "Ce": 0.01}, "lowest_empty_state_shares": {"O": 0.04, "Si": 0.0, "Hf": 0.0, "Dy": 0.0, "Ce": 0.96}, "threshold_shift_V": -0.152, "largest_force_left_eV_per_angstrom": 0.039, "dopants": {"Ce": {"effective_coordination_number": 4.26, "oxygen_bond_angstrom": 2.202, "share_of_its_oxygens_on_Si": 0.78, "share_of_its_oxygens_on_Hf": 0.44}, "Dy": {"effective_coordination_number": 6.05, "oxygen_bond_angstrom": 2.307, "share_of_its_oxygens_on_Si": 0.26, "share_of_its_oxygens_on_Hf": 0.74}}, "Si_O_Si_bridges": 38, "oxygens_on_one_Si": 21, "O_O_bonds": 0}, "structure_from_the_learned_potentials": {"cell_angstrom": [10.5, 10.5, 29.0], "elements": "O O O Si O O Si Si O O O O O O Si O O Si Si O O O Si O O Si Si Si Si O O O Si Si O O O O O O O O O Si O Si O O O O O O Si Si Si O Si O Si O Si O O Si O Si Si O O O O O O O Hf O O O Hf O O O Hf O O O O Hf Hf Hf O Hf Hf Hf O Hf Hf O Hf O Hf Hf O O O Hf Hf O O O O O Hf O O O Hf O O O Hf Hf O Hf O Hf Hf O O O O O O O O O Hf O O O O O O O O O O Dy O Dy O O Dy Ce O O Ce O O O Dy Ce Ce O O O", "tags": "0010101110110011100001100000111101010111100011001100110001111111000011002121222112111212221121211121112122122111121222122221211111122211222212121111111111111111111111", "positions_angstrom": [[1.993, 1.491, 8.676], [4.124, 2.274, 7.28], [4.561, 1.099, 12.074], [9.264, 4.665, 5.755], [8.515, 9.231, 10.061], [5.684, 2.677, 5.248], [4.977, 10.099, 9.337], [2.05, 3.274, 11.098], [8.83, 1.128, 10.266], [8.797, 4.752, 7.31], [1.914, 9.525, 11.854], [0.302, 5.767, 9.447], [2.145, 7.383, 7.74], [10.11, 0.345, 8.432], [6.993, 4.423, 10.932], [1.593, 8.097, 17.073], [3.052, 3.437, 9.768], [0.971, 0.713, 7.669], [4.201, 2.12, 5.674], [4.209, 0.537, 5.312], [8.827, 8.846, 5.765], [1.882, 1.718, 11.583], [8.67, 0.01, 9.057], [0.707, 1.694, 6.386], [6.186, 9.282, 5.744], [2.077, 8.446, 6.507], [9.853, 7.606, 6.075], [4.667, 9.713, 6.132], [10.033, 0.795, 14.765], [4.483, 8.752, 12.496], [7.788, 3.839, 14.064], [6.758, 4.461, 9.27], [0.854, 7.152, 8.704], [8.558, 5.191, 14.414], [7.365, 2.613, 7.379], [6.596, 2.885, 11.378], [4.688, 10.034, 7.721], [3.694, 10.002, 10.299], [10.175, 8.449, 11.944], [1.058, 8.269, 9.809], [7.565, 6.527, 14.195], [10.065, 7.369, 7.701], [2.804, 2.816, 5.101], [7.881, 3.848, 8.297], [5.999, 8.95, 9.949], [5.954, 1.396, 11.255], [1.689, 9.894, 7.112], [1.978, 3.761, 7.378], [8.581, 4.94, 11.071], [6.02, 5.474, 11.676], [3.549, 8.567, 5.832], [7.71, 10.076, 7.768], [3.571, 10.101, 12.008], [9.896, 4.564, 10.126], [2.926, 2.761, 8.247], [8.186, 3.61, 5.082], [1.425, 3.113, 5.992], [0.101, 1.812, 13.592], [5.209, 10.031, 16.72], [0.893, 0.457, 15.674], [7.191, 9.229, 11.046], [9.02, 4.936, 15.97], [5.7, 1.05, 9.659], [1.174, 8.139, 11.426], [9.304, 6.249, 5.339], [7.235, 2.443, 5.757], [7.643, 9.903, 6.158], [7.726, 0.898, 5.466], [9.181, 3.444, 9.19], [2.436, 4.068, 12.495], [0.268, 4.088, 5.422], [0.856, 7.983, 5.523], [8.372, 4.861, 23.865], [4.157, 9.43, 15.696], [1.827, 3.108, 23.489], [7.05, 4.937, 20.061], [8.369, 1.362, 23.861], [0.356, 10.11, 22.104], [9.742, 8.359, 22.39], [4.133, 3.362, 18.237], [7.283, 6.28, 17.935], [0.354, 3.111, 22.102], [9.204, 7.895, 13.664], [9.407, 1.379, 20.13], [1.851, 5.253, 19.22], [3.079, 10.116, 21.906], [0.904, 7.671, 14.215], [1.828, 10.109, 23.491], [1.828, 6.608, 23.485], [7.079, 6.609, 23.493], [9.243, 3.184, 17.971], [5.286, 1.654, 18.561], [4.494, 8.361, 22.388], [3.118, 9.926, 19.782], [3.122, 8.361, 23.857], [8.024, 8.038, 17.201], [8.336, 6.524, 19.787], [7.326, 8.332, 19.346], [7.075, 3.109, 23.49], [4.355, 8.362, 20.29], [8.298, 3.211, 19.763], [2.72, 3.446, 19.64], [0.679, 1.36, 23.917], [3.0, 0.076, 13.609], [3.122, 4.859, 23.856], [9.742, 1.359, 22.39], [1.593, 5.801, 13.67], [5.931, 8.363, 23.918], [5.604, 3.108, 22.1], [5.759, 1.085, 16.656], [1.388, 10.412, 18.85], [1.526, 4.872, 15.569], [8.17, 10.052, 19.849], [3.081, 6.611, 21.902], [9.638, 8.394, 20.351], [5.606, 6.611, 22.103], [4.489, 1.359, 22.39], [0.681, 4.862, 23.915], [9.24, 9.742, 18.077], [8.33, 10.11, 21.907], [7.077, 10.11, 23.49], [9.74, 4.86, 22.39], [8.372, 8.359, 23.863], [5.776, 4.996, 18.41], [0.681, 8.357, 23.916], [3.269, 6.634, 19.715], [0.438, 8.537, 18.64], [9.733, 6.882, 18.227], [1.822, 6.75, 11.871], [6.958, 0.191, 11.763], [9.104, 8.205, 15.612], [8.329, 6.61, 21.907], [0.356, 6.609, 22.096], [5.93, 4.859, 23.915], [3.86, 1.412, 20.129], [9.561, 4.811, 20.212], [4.493, 4.859, 22.386], [5.928, 1.359, 23.916], [3.075, 3.105, 21.903], [3.121, 1.361, 23.866], [4.212, 6.262, 17.972], [8.326, 3.113, 21.906], [9.53, 10.096, 13.771], [5.608, 10.11, 22.097], [1.913, 8.158, 19.896], [3.759, 2.964, 15.121], [3.551, 6.31, 14.276], [7.566, 3.132, 16.134], [9.05, 1.424, 15.864], [10.466, 1.3, 17.807], [9.878, 5.793, 13.586], [7.424, 8.203, 12.272], [0.201, 4.842, 17.473], [5.498, 7.002, 13.054], [0.495, 3.691, 10.894], [5.84, 4.557, 16.436], [10.328, 0.556, 11.703], [6.74, 0.91, 19.709], [6.463, 9.052, 16.706], [4.406, 10.214, 18.187], [3.743, 4.957, 16.057], [2.147, 8.991, 15.266], [2.526, 2.118, 13.916], [1.387, 2.858, 18.318], [4.284, 4.903, 20.278], [6.734, 3.092, 18.397]]}, "structure_after_r2SCAN": {"cell_angstrom": [10.5, 10.5, 29.0], "elements": "O O O Si O O Si Si O O O O O O Si O O Si Si O O O Si O O Si Si Si Si O O O Si Si O O O O O O O O O Si O Si O O O O O O Si Si Si O Si O Si O Si O O Si O Si Si O O O O O O O Hf O O O Hf O O O Hf O O O O Hf Hf Hf O Hf Hf Hf O Hf Hf O Hf O Hf Hf O O O Hf Hf O O O O O Hf O O O Hf O O O Hf Hf O Hf O Hf Hf O O O O O O O O O Hf O O O O O O O O O O Dy O Dy O O Dy Ce O O Ce O O O Dy Ce Ce O O O", "tags": "0010101110110011100001100000111101010111100011001100110001111111000011002121222112111212221121211121112122122111121222122221211111122211222212121111111111111111111111", "positions_angstrom": [[1.993, 1.491, 8.676], [4.124, 2.274, 7.28], [4.614, 1.142, 12.022], [9.264, 4.665, 5.755], [8.559, 9.255, 10.068], [5.684, 2.677, 5.248], [5.035, 10.12, 9.312], [2.111, 3.282, 11.053], [8.867, 1.146, 10.26], [8.797, 4.752, 7.31], [1.987, 9.564, 11.8], [0.329, 5.774, 9.457], [2.145, 7.383, 7.74], [10.11, 0.345, 8.432], [7.054, 4.454, 10.948], [1.999, 8.009, 16.901], [3.11, 3.448, 9.741], [0.971, 0.713, 7.669], [4.201, 2.12, 5.674], [4.209, 0.537, 5.312], [8.827, 8.846, 5.765], [1.964, 1.722, 11.521], [8.673, 0.017, 9.043], [0.707, 1.694, 6.386], [6.186, 9.282, 5.744], [2.077, 8.446, 6.507], [9.853, 7.606, 6.075], [4.667, 9.713, 6.132], [10.25, 0.761, 14.682], [4.545, 8.799, 12.457], [8.076, 3.841, 13.905], [6.794, 4.488, 9.292], [0.854, 7.152, 8.704], [8.833, 5.184, 14.296], [7.365, 2.613, 7.379], [6.631, 2.919, 11.38], [4.688, 10.034, 7.721], [3.747, 10.041, 10.262], [10.289, 8.421, 11.864], [1.085, 8.32, 9.756], [7.861, 6.544, 14.144], [10.065, 7.369, 7.701], [2.804, 2.816, 5.101], [7.881, 3.848, 8.297], [6.051, 8.974, 9.942], [6.013, 1.43, 11.222], [1.689, 9.894, 7.112], [1.978, 3.761, 7.378], [8.644, 4.946, 11.076], [6.116, 5.521, 11.721], [3.549, 8.567, 5.832], [7.71, 10.076, 7.768], [3.646, 10.15, 11.957], [9.932, 4.555, 10.113], [2.926, 2.761, 8.247], [8.186, 3.61, 5.082], [1.425, 3.113, 5.992], [0.238, 1.814, 13.509], [5.584, 10.065, 16.471], [1.144, 0.46, 15.542], [7.234, 9.261, 11.042], [9.319, 4.907, 15.831], [5.773, 1.066, 9.627], [1.298, 8.152, 11.355], [9.304, 6.249, 5.339], [7.235, 2.443, 5.757], [7.643, 9.903, 6.158], [7.726, 0.898, 5.466], [9.198, 3.44, 9.181], [2.54, 4.082, 12.426], [0.268, 4.088, 5.422], [0.856, 7.983, 5.523], [8.797, 4.874, 23.651], [4.549, 9.449, 15.432], [2.252, 3.121, 23.275], [7.44, 4.948, 19.869], [8.794, 1.375, 23.647], [0.781, 10.122, 21.89], [10.167, 8.372, 22.176], [4.47, 3.367, 18.007], [7.638, 6.316, 17.75], [0.779, 3.124, 21.888], [9.451, 7.892, 13.624], [9.827, 1.38, 19.917], [2.254, 5.267, 18.981], [3.504, 10.129, 21.692], [1.177, 7.707, 14.066], [2.253, 10.122, 23.277], [2.253, 6.621, 23.271], [7.504, 6.622, 23.279], [9.576, 3.176, 17.788], [5.658, 1.676, 18.342], [4.919, 8.374, 22.173], [3.52, 9.932, 19.564], [3.547, 8.374, 23.643], [8.372, 8.08, 17.064], [8.722, 6.525, 19.598], [7.722, 8.36, 19.169], [7.5, 3.121, 23.276], [4.756, 8.378, 20.059], [8.646, 3.21, 19.562], [3.104, 3.461, 19.442], [1.104, 1.373, 23.703], [3.08, 0.12, 13.544], [3.548, 4.871, 23.642], [10.167, 1.372, 22.176], [1.812, 5.822, 13.564], [6.356, 8.376, 23.704], [6.029, 3.121, 21.885], [6.135, 1.12, 16.429], [1.812, 10.39, 18.575], [1.789, 4.822, 15.4], [8.566, 10.082, 19.663], [3.506, 6.624, 21.687], [10.045, 8.41, 20.144], [6.032, 6.624, 21.889], [4.914, 1.371, 22.176], [1.106, 4.875, 23.701], [9.628, 9.751, 17.907], [8.755, 10.122, 21.692], [7.502, 10.122, 23.276], [10.165, 4.873, 22.176], [8.798, 8.372, 23.649], [6.149, 5.038, 18.206], [1.106, 8.37, 23.702], [3.648, 6.654, 19.512], [0.828, 8.533, 18.446], [10.105, 6.881, 18.05], [2.01, 6.779, 11.746], [7.001, 0.222, 11.749], [9.542, 8.246, 15.54], [8.754, 6.622, 21.693], [0.782, 6.622, 21.882], [6.355, 4.872, 23.7], [4.27, 1.42, 19.909], [9.957, 4.808, 19.978], [4.918, 4.872, 22.171], [6.353, 1.372, 23.702], [3.5, 3.118, 21.688], [3.546, 1.374, 23.651], [4.583, 6.29, 17.769], [8.751, 3.126, 21.692], [9.714, 10.095, 13.668], [6.034, 10.123, 21.883], [2.298, 8.178, 19.715], [3.974, 2.931, 15.041], [3.794, 6.339, 14.198], [7.869, 3.109, 15.969], [9.281, 1.357, 15.795], [10.806, 1.298, 17.677], [10.151, 5.791, 13.47], [7.49, 8.245, 12.272], [0.508, 4.837, 17.357], [5.664, 7.094, 13.092], [0.551, 3.67, 10.852], [6.141, 4.584, 16.229], [10.455, 0.573, 11.626], [7.164, 0.972, 19.476], [6.842, 9.084, 16.459], [4.788, 10.229, 17.94], [4.004, 4.918, 15.985], [2.466, 9.006, 15.121], [2.641, 2.176, 13.89], [1.734, 2.866, 18.174], [4.685, 4.922, 20.056], [7.064, 3.136, 18.197]]}, "notes_on_the_results": {"known_limit": "Where our DFT code holds a lanthanide's 4f shell in the core, it uses pslibrary's PAW files with an added f projector. That projector was set by agreement with VASP, so a repeat in VASP isn't wholly independent. "}, "run_times": ["melt and quench of 2 cells with the learned potential PET-MAD, 64 runs (166 atoms): 2,069 to 6,482 s each on 4 vCPUs (AMD EPYC, Intel Xeon).", "r²SCAN relaxation in our DFT code, 128 runs (166 atoms): 449 to 12,205 s each on 16 vCPUs (AMD EPYC, Intel Xeon).", "HSE06 single point in our DFT code, 3 runs (166 atoms): 586 to 864 s each on 16 vCPUs (AMD EPYC, Intel Xeon)."]}